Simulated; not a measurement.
{"title": "The binding of C–P pairs in Cu", "host": {"structure": "face-centred cubic", "space_group": "Fm-3m (225)", "sites_in_the_supercell": 108, "its_shortest_side_Å": 10.7}, "method": "Plane-wave PAW DFT in VASP 6.6.1, at 0 K and with no zero-point energy, in one periodic supercell of the ideal crystal. The learned potential PET-MAD proposed starts, and r²SCAN relaxed them. PBEsol and RPBE are single points on those structures, scaled to each one's own volume, and might themselves prefer others. All three share r²SCAN's corrections for a denser k-mesh and for elastic images. Relaxations were at a fixed lattice, at 420 eV on a 2×2×2 shifted mesh. The pairs' began shaken, and any symmetry that they nearly ended with was then made exact. The guests' values are from final single points at 500 eV, on a 4×4×4 shifted mesh, with Gaussian smearing of 0.2 eV extrapolated to none. The denser mesh is 6×6×6 shifted, with r²SCAN's density held, so VASP warns of its stress and forces, which aren't used. The potential relaxed 33 placings of the pair, and r²SCAN 4 of those: the nearest few, and the potential's lowest. So a lower form, or a bound one further apart, can have been missed. Sites are compared without the correction for images, with a replaced atom going to the bulk. No run with a guest had spin.", "definitions": "A binding energy is the total energy of the two lone guests' cells, less that of the pair's cell and the perfect one, so it's positive where they attract. It's corrected for each cell's elastic energy with its periodic images, by point dipoles in an anisotropic continuum, from r²SCAN's stresses and stiffness in all three methods. Each guest is on the site that r²SCAN found lowest for it alone, of those listed as tried, and may shift in a pair. Only the lowest place of each sort is given, and another, such as a second kind of void, can lie within 0.03 eV. The host lacks only the atoms that the guests replace. No further vacancy, antisite or third guest takes part, and nothing precipitates, though any of those may lie far lower. Spins are collinear, with no spin–orbit coupling. A relaxation volume is that by which the free crystal would swell, and a moment is that in the atom's own sphere. A guest's neighbours are the host's atoms up to 0.35 Å beyond its nearest. A lone guest's offset of under 0.1 Å from its site may only be left from a shaken start.", "lab_check": "Pairs of a substitutional and an interstitial guest missed our mark against measurements. For O with Ti, V and Ta in Nb, r²SCAN binds too weakly by 0.19, 0.14 and 0.24 eV (27, 25 and 80%), so its mean error is 37% of their mean binding, where the mark was 30%. The signs and the order are right. Those measurements (Lauf and Altstetter, Acta Metall. 27, 1979) rest on a model of trapping in alloys of a few per cent. No other host, and no interstitial but O, was checked.", "known_errors": "The cell's size is probably the largest error. Going from 108 to 256 atoms moved r²SCAN's binding energy of the closest pair by 0.004 eV (2%) for Al–Al in Cu and 0.005 (10%) for Cu–Cu in Al, but by 0.08 (48%) for Ti–O in Al, whose greatest fell by 0.06 (60%). So one of under about 0.1 eV may be the cell's, even where the methods agree. Relaxing at the coarser settings can leave 0.02 eV, which is 20% of a weak binding of 0.1 eV. In five cases, denser meshes moved r²SCAN's by up to 0.024 eV (at most 14% of a case's largest), and the other two methods', with the shared correction, by up to 0.04 (at most 42%). In two, a higher cutoff with harder datasets moved them by up to 0.008 eV (5%). Those tests moved a lone guest's relaxation volume by up to 1.3 Å³ (20%). A harder search with the same potential, from another seed, found no lower pair in 6 of 6 cases. All these tests were in Al or Cu, but for one of the self-consistent mesh in Mo. Halving the smearing moves a binding energy by 0.005 eV on average (5% of a weak one), and by up to 0.025. No second code has repeated these values.", "host's_volume_per_atom_Å³": {"r²SCAN": 11.39, "PBEsol": 11.31, "RPBE": 12.41}, "lone_guests_in_r²SCAN": {"C": {"site": "between the sites", "other_sites_tried_eV_above_it": {"off-centre in a vacancy of Cu": 0.98}, "neighbours_Å": "6 Cu at 1.91", "Bader_charge": -0.93, "relaxation_volume_Å³": 9.6, "principal_elastic_dipoles_eV": [9.8, 9.8, 9.8]}, "P": {"site": "in place of Cu", "other_sites_tried_eV_above_it": {"between the sites": 2.35}, "neighbours_Å": "12 Cu at 2.53", "off_its_site_Å": 0.0, "Bader_charge": -0.57, "relaxation_volume_Å³": 1.1, "principal_elastic_dipoles_eV": [1.2, 1.2, 1.2]}}, "pairs": [{"distance_Å": 1.75, "binding_energy_eV": {"r²SCAN": 0.304, "PBEsol": 0.271, "RPBE": 0.334}, "of_which_the_corrections_eV": {"for_images": 0.003, "to_the_densest_mesh": -0.006}, "r²SCAN": {"shared_neighbours": 0, "change_in_relaxation_volume_Å³": -0.3, "host's_largest_move_Å": 0.1, "C": {"neighbours_Å": "4 Cu at 1.97", "Bader_charge": -1.32}, "P": {"neighbours_Å": "4 Cu at 2.27, 4 Cu at 2.60", "off_its_site_Å": 0.53, "Bader_charge": 0.28}}}, {"distance_Å": 3.37, "binding_energy_eV": {"r²SCAN": -0.092, "PBEsol": -0.094, "RPBE": -0.04}, "of_which_the_corrections_eV": {"for_images": 0.01, "to_the_densest_mesh": -0.019}, "r²SCAN": {"shared_neighbours": 3, "change_in_relaxation_volume_Å³": 0.8, "host's_largest_move_Å": 0.15, "C": {"neighbours_Å": "3 Cu at 1.89, 3 Cu at 1.92", "Bader_charge": -0.95}, "P": {"neighbours_Å": "3 Cu at 2.40, 6 Cu at 2.54, 3 Cu at 2.70", "off_its_site_Å": 0.2, "Bader_charge": -0.54}}}, {"distance_Å": 4.04, "binding_energy_eV": {"r²SCAN": -0.006, "PBEsol": -0.007, "RPBE": 0.002}, "of_which_the_corrections_eV": {"for_images": 0.004, "to_the_densest_mesh": -0.024}, "r²SCAN": {"shared_neighbours": 1, "change_in_relaxation_volume_Å³": 0.0, "host's_largest_move_Å": 0.14, "C": {"neighbours_Å": "1 Cu at 1.90, 4 Cu at 1.91, 1 Cu at 1.92", "Bader_charge": -0.94}, "P": {"neighbours_Å": "1 Cu at 2.45, 1 Cu at 2.48, 2 Cu at 2.50, 3 Cu at 2.52, 1 Cu at 2.55, 4 Cu at 2.57", "off_its_site_Å": 0.05, "Bader_charge": -0.57}}}], "greatest_binding_energy_of_these_eV": {"r²SCAN": 0.304, "PBEsol": 0.271, "RPBE": 0.334}, "the_methods'_agreement": {"the_closest_form": "attracts in r²SCAN, PBEsol and RPBE", "each_method's_lowest_form": "attracts in r²SCAN, PBEsol and RPBE", "methods_that_prefer_another_form_than_r²SCAN's_by_over_0.02_eV": "none"}, "pairing_constant": {"about": "The number of pairs over the product of the lone guests' numbers, all three counted per host atom, in a dilute solution at equilibrium. It's summed over the listed forms that bind, each by its number of orientations, and has no vibrational or magnetic entropy, so it's good only to an order of magnitude at best. It's less sure where a lone guest rattles on its site, as F does in Cu, whose 24 orientations could as well count as one. The guests may not move fast enough to reach it.", "log10_at_100_°C": {"r²SCAN": 4.9, "PBEsol": 4.4, "RPBE": 5.3}, "log10_at_400_°C": {"r²SCAN": 3.1, "PBEsol": 2.8, "RPBE": 3.3}}, "atoms_near_r²SCAN's_lowest_pair_Å": "C 0.00 0.00 0.00; P 0.00 0.00 -1.75; Cu -1.87 0.00 0.63; Cu 0.00 -1.87 0.63; Cu 1.87 0.00 0.63; Cu 0.00 1.87 0.63; Cu -1.86 0.00 -3.05; Cu 0.00 -1.86 -3.05; Cu 1.86 0.00 -3.05; Cu 0.00 1.86 -3.05; Cu 0.00 0.00 2.39; Cu -1.80 -1.80 -1.23; Cu -1.80 1.80 -1.23; Cu 1.80 -1.80 -1.23; Cu 1.80 1.80 -1.23; Cu 0.00 0.00 -4.86", "doubts": ["Some of these results are doubtful; see the notes after them."], "notes_on_the_results": {"doubts": ["At 4.04 Å, the correction to the densest mesh is over half the size of r²SCAN's binding energy, and a denser one could change it again. The methods share that correction, so their agreement doesn't test it."]}, "run_times": ["a reference's energy against its size, by r²SCAN in VASP (1 atoms): 138 s on 32 vCPUs (AMD EPYC).", "a reference's energy against its size, by PBEsol in VASP (1 atoms): 50 s on 32 vCPUs (AMD EPYC).", "a reference's energy against its size, by RPBE in VASP (1 atoms): 55 s on 32 vCPUs (AMD EPYC).", "a relaxation by r²SCAN at the quick settings, in VASP, 16 runs (108 to 109 atoms): 539 to 5,994 s each on 32 vCPUs (AMD EPYC, Intel Xeon).", "the strained host, for its stiffness, by r²SCAN in VASP, 6 runs (1 atoms): 391 to 592 s each on 32 vCPUs (AMD EPYC).", "tests of the perfect cell for a distortion and a moment, by r²SCAN in VASP (108 atoms): 4,659 s on 32 vCPUs (AMD EPYC).", "a single point by r²SCAN at the final settings, and on a denser mesh with its density held, in VASP, 9 runs (108 to 109 atoms): 1,331 to 6,085 s each on 32 vCPUs (AMD EPYC, Intel Xeon).", "a search with the learned potential PET-MAD, 8 runs: 32 to 179 s each on 8 vCPUs (AMD EPYC, Intel Xeon).", "a single point by PBEsol at the final settings, in VASP, 6 runs (108 to 109 atoms): 366 to 1,657 s each on 32 vCPUs (AMD EPYC, Intel Xeon).", "a single point by RPBE at the final settings, in VASP, 6 runs (108 to 109 atoms): 449 to 1,906 s each on 32 vCPUs (AMD EPYC, Intel Xeon)."]}